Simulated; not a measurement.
{"formula": "Ba3B10O17Br2", "space_group": "C2/c", "property": "electric field gradients and quadrupole couplings", "method": {"name": "r²SCAN", "program": "dft", "known_error": "In our tests on 74 crystals, 83 quadrupole couplings of various elements lay typically 10% from the measured ones, and within 25% four times in five, though small ones can be far off."}, "notes": ["The gradients are for atoms at rest. Vzz is the tensor's principal value of largest size. A coupling is the size of eQVzz/h, for the isotope's tabulated quadrupole moment Q (Stone, IAEA, INDC(NDS)-0833, 2021). A site's number counts its element's sites in the structure's order.", "The remaining notes are on the crystal's structure and ground state.", "The gap in r²SCAN is typically 20 to 30% too narrow, by our tests."], "caution": "Some of these results are doubtful; see the notes after them.", "values": {"sites": {"Ba1": {"Vzz_1e21_V_per_m2": -11.5, "asymmetry": 0.46, "isotope": "137Ba", "quadrupole_coupling_size_MHz": 65.3, "highest_NQR_line_MHz": 33.8}, "Ba2": {"Vzz_1e21_V_per_m2": 6.6, "asymmetry": 0.86, "isotope": "137Ba", "quadrupole_coupling_size_MHz": 37.7, "highest_NQR_line_MHz": 21.0}, "B1": {"Vzz_1e21_V_per_m2": 2.48, "asymmetry": 0.13, "isotope": "11B", "quadrupole_coupling_size_MHz": 2.43, "highest_NQR_line_MHz": 1.22}, "B2": {"Vzz_1e21_V_per_m2": 0.52, "asymmetry": 0.79, "isotope": "11B", "quadrupole_coupling_size_MHz": 0.514, "highest_NQR_line_MHz": 0.283}, "B3": {"Vzz_1e21_V_per_m2": 0.58, "asymmetry": 0.08, "isotope": "11B", "quadrupole_coupling_size_MHz": 0.571, "highest_NQR_line_MHz": 0.286}, "B4": {"Vzz_1e21_V_per_m2": 2.56, "asymmetry": 0.3, "isotope": "11B", "quadrupole_coupling_size_MHz": 2.52, "highest_NQR_line_MHz": 1.28}, "B5": {"Vzz_1e21_V_per_m2": 2.68, "asymmetry": 0.25, "isotope": "11B", "quadrupole_coupling_size_MHz": 2.63, "highest_NQR_line_MHz": 1.33}, "O1": {"Vzz_1e21_V_per_m2": 10.0, "asymmetry": 0.12, "isotope": "17O", "quadrupole_coupling_size_MHz": 6.22, "highest_NQR_line_MHz": 1.86}, "O2": {"Vzz_1e21_V_per_m2": 8.15, "asymmetry": 0.23, "isotope": "17O", "quadrupole_coupling_size_MHz": 5.05, "highest_NQR_line_MHz": 1.5}, "O3": {"Vzz_1e21_V_per_m2": 9.13, "asymmetry": 0.79, "isotope": "17O", "quadrupole_coupling_size_MHz": 5.65, "highest_NQR_line_MHz": 1.55}, "O4": {"Vzz_1e21_V_per_m2": 9.73, "asymmetry": 0.81, "isotope": "17O", "quadrupole_coupling_size_MHz": 6.03, "highest_NQR_line_MHz": 1.65}, "O5": {"Vzz_1e21_V_per_m2": 8.39, "asymmetry": 0.47, "isotope": "17O", "quadrupole_coupling_size_MHz": 5.19, "highest_NQR_line_MHz": 1.5}, "O6": {"Vzz_1e21_V_per_m2": 8.24, "asymmetry": 0.15, "isotope": "17O", "quadrupole_coupling_size_MHz": 5.1, "highest_NQR_line_MHz": 1.52}, "O7": {"Vzz_1e21_V_per_m2": 8.16, "asymmetry": 0.4, "isotope": "17O", "quadrupole_coupling_size_MHz": 5.05, "highest_NQR_line_MHz": 1.47}, "O8": {"Vzz_1e21_V_per_m2": 7.62, "asymmetry": 0.34, "isotope": "17O", "quadrupole_coupling_size_MHz": 4.71, "highest_NQR_line_MHz": 1.38}, "O9": {"Vzz_1e21_V_per_m2": 8.29, "asymmetry": 0.31, "isotope": "17O", "quadrupole_coupling_size_MHz": 5.13, "highest_NQR_line_MHz": 1.51}, "Br": {"Vzz_1e21_V_per_m2": 8.2, "asymmetry": 0.96, "Vzz_axis": "at 65° to its shortest bond (to Ba)", "isotope": "79Br", "quadrupole_coupling_size_MHz": 61.2, "highest_NQR_line_MHz": 35.0}}}, "structure": {"cell": {"a": 11.688, "b": 6.669, "c": 22.548, "beta": 102.76}, "sites": [["Ba", "4e", 0, 0.1481, 0.25], ["Ba", "8f", 0.1132, 0.2808, 0.0557], ["B", "8f", 0.0244, 0.3324, 0.8093], ["B", "8f", 0.0318, 0.2211, 0.9129], ["B", "8f", 0.113, 0.4426, 0.3923], ["B", "8f", 0.1641, 0.087, 0.4276], ["B", "8f", 0.1791, 0.1779, 0.5708], ["O", "4e", 0, 0.727, 0.25], ["O", "8f", 0.0038, 0.1876, 0.8485], ["O", "8f", 0.0543, 0.4314, 0.9295], ["O", "8f", 0.0617, 0.1381, 0.5586], ["O", "8f", 0.0713, 0.4844, 0.3275], ["O", "8f", 0.0841, 0.2268, 0.4017], ["O", "8f", 0.1405, 0.1044, 0.9417], ["O", "8f", 0.2175, 0.3625, 0.5553], ["O", "8f", 0.2422, 0.469, 0.409], ["Br", "8f", 0.2252, 0.4223, 0.1943]], "relaxed_in": "r²SCAN", "starting_structure": "a measured one from the Crystallography Open Database"}, "ground_state": {"method": "r²SCAN", "program": "dft", "energy_above_hull_meV_per_atom": 0, "magnetic_order": "none"}, "notes_on_the_results": {"notes": ["By Löwdin's projections, Br's p orbital along the axis of Vzz holds 1.81 electrons, and the two across it 1.86 each on average. These counts move charge from anions to cations, so they compare only between sites with like neighbours, and to about 0.03 electron. In our tests an imbalance of under 0.2 electron followed the gradient poorly.", "Where the asymmetry is near 1, Vzz's sign and axis say little."]}, "run_times": {"this_property": ["r²SCAN single point with electric field gradients (64 atoms, 60 k-points): 29 s on 16 vCPUs (AMD EPYC).", "r²SCAN single point (64 atoms, 60 k-points): 74 s on 16 vCPUs (Intel Xeon).", "Together these used 27 vCPU-minutes."]}}